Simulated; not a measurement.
{"formula": "NiPS4", "space_group": "P-1", "property": "phonon spectrum", "method": {"name": "harmonic phonons by finite displacements in r²SCAN+rVV10", "program": "The DFT code for the forces and phonopy 4.13 for the interpolation, with our own scripts for the force constants and sums", "known_error": "In our tests of r²SCAN on magnetic insulators, mostly with a U, the highest optical frequency at Γ, without any longitudinal shift, was typically 1% from the measured one and at worst 35% (17 crystals), and the entropy, which lacks the spins' part, up to 22% too low (4)."}, "notes": ["The force constants are from frozen waves at 8 distinct wavevectors, on a superlattice that is at least 11 Å across.", "The LO–TO splitting is from Born charges and ε∞ found by perturbation theory with PBEsol+U, on the crystal as relaxed in PBEsol+U, with a U of 6.2 eV on Ni, so the longitudinal modes and the highest frequency are less sure than the rest.", "The optical frequencies at Γ are without the shift of the longitudinal modes.", "The sums over the modes are given whether or not the crystal survives to each temperature, and leave out anharmonicity, thermal expansion and the spins' part.", "An instability between the calculated wavevectors could be missed, as could a weak one to a uniform strain.", "The Debye temperature is that of a Debye spectrum with the same mean frequency, and can lie far from the usual one, which rests on the sound waves.", "Wavevectors q are in the reciprocal axes of the conventional cell.", "The remaining notes are on the crystal's structure and ground state.", "r²SCAN's large moments can open a gap in a chalcogenide or pnictide of Fe, Co or Ni that is really a metal, as FeSe is, though a real gap may also be over twice as wide.", "r²SCAN+rVV10 can choose the wrong magnetic order, or give one to a crystal that really has none."], "caution": "Some of these results are doubtful; see the notes after them.", "values": {"has_imaginary_modes": false, "highest_frequency_cm-1": 629, "optical_frequencies_at_gamma_cm-1": [40, 57, 61, 74, 82, 89, 133, 134, 143, 146, 172, 187, 190, 218, 228, 233, 256, 283, 288, 332, 335, 355, 373, 380, 389, 428, 434, 537, 543, 552, 559, 601, 612], "highest_longitudinal_frequency_at_gamma_cm-1": 629, "frequencies_at_zone_boundary_cm-1": {"q = (1/2, 1/2, 1/2)": [22, 42, 47, 58, 63, 74, 98, 103, 109, 112, 124, 131, 133, 138, 195, 203, 223, 224, 251, 256, 281, 287, 326, 329, 370, 371, 387, 389, 430, 432, 535, 543, 555, 558, 606, 612], "q = (1/2, 0, 1/2)": [24, 30, 39, 48, 61, 69, 71, 83, 90, 127, 128, 141, 151, 179, 186, 193, 218, 231, 235, 259, 280, 283, 326, 336, 358, 376, 384, 391, 428, 434, 536, 543, 553, 562, 602, 613], "q = (0, 0, 1/2)": [24, 35, 41, 42, 51, 69, 96, 105, 106, 112, 128, 130, 136, 138, 196, 199, 226, 227, 254, 255, 284, 287, 329, 332, 372, 374, 387, 393, 432, 432, 536, 542, 554, 561, 612, 617], "q = (0, 1/2, 0)": [26, 37, 48, 51, 56, 64, 94, 104, 110, 115, 126, 130, 134, 140, 198, 202, 223, 225, 256, 256, 283, 285, 327, 332, 372, 376, 387, 390, 430, 432, 536, 542, 556, 558, 610, 612], "q = (0, 1/2, 1/2)": [29, 34, 41, 43, 59, 63, 63, 87, 98, 123, 138, 142, 154, 179, 189, 190, 220, 230, 233, 260, 281, 282, 328, 335, 359, 378, 386, 397, 428, 435, 535, 542, 551, 560, 600, 621], "q = (1/2, 1/2, 0)": [29, 35, 38, 50, 62, 70, 71, 85, 93, 114, 137, 141, 150, 173, 183, 187, 219, 229, 234, 258, 280, 288, 331, 337, 360, 373, 383, 389, 429, 434, 537, 544, 551, 559, 602, 613], "q = (1/2, 0, 0)": [31, 40, 44, 52, 62, 68, 88, 103, 110, 117, 127, 128, 130, 136, 196, 200, 226, 228, 253, 253, 282, 285, 331, 332, 366, 375, 383, 387, 431, 432, 538, 544, 555, 560, 608, 609]}, "dispersion_cm-1": {"(ζ, 0, 0)": {"ζ = 0": [0, 0, 0, 40, 57, 61, 74, 82, 89, 133, 135, 143, 146, 172, 187, 190, 218, 228, 233, 273, 283, 288, 332, 335, 359, 373, 380, 389, 428, 434, 537, 543, 554, 562, 610, 612], "ζ = 1/4*": [23, 28, 42, 49, 60, 64, 69, 89, 95, 128, 133, 135, 142, 152, 192, 194, 227, 230, 234, 267, 283, 286, 331, 334, 363, 374, 382, 388, 429, 433, 538, 543, 554, 561, 609, 610], "ζ = 1/2": [31, 40, 44, 52, 62, 68, 88, 103, 110, 117, 127, 128, 130, 136, 196, 200, 226, 228, 253, 253, 282, 285, 331, 332, 366, 375, 383, 387, 431, 432, 538, 544, 555, 560, 608, 609]}, "(0, ζ, 0)": {"ζ = 0": [0, 0, 0, 40, 57, 61, 74, 82, 90, 133, 135, 143, 146, 172, 187, 190, 218, 229, 233, 275, 283, 288, 332, 335, 361, 373, 380, 389, 428, 434, 537, 543, 555, 559, 612, 613], "ζ = 1/4*": [17, 27, 41, 53, 57, 63, 66, 91, 98, 129, 136, 138, 138, 154, 193, 195, 226, 228, 234, 272, 283, 286, 328, 333, 368, 375, 383, 390, 429, 433, 537, 543, 555, 558, 611, 613], "ζ = 1/2": [26, 37, 48, 51, 56, 64, 94, 104, 110, 115, 126, 130, 134, 140, 198, 202, 223, 225, 256, 256, 283, 285, 327, 332, 372, 376, 387, 390, 430, 432, 536, 542, 556, 558, 610, 612]}, "(0, 0, ζ)": {"ζ = 0": [0, 0, 0, 40, 57, 61, 74, 82, 89, 133, 135, 143, 146, 172, 187, 190, 218, 228, 233, 280, 283, 288, 332, 335, 364, 374, 380, 389, 428, 434, 537, 543, 552, 560, 612, 620], "ζ = 1/4*": [15, 21, 39, 50, 56, 60, 67, 92, 97, 130, 135, 138, 141, 151, 191, 195, 224, 230, 234, 272, 284, 288, 331, 332, 369, 374, 383, 391, 429, 433, 537, 542, 554, 560, 612, 618], "ζ = 1/2": [24, 35, 41, 42, 51, 69, 96, 105, 106, 112, 128, 130, 136, 138, 196, 199, 226, 227, 254, 255, 284, 287, 329, 332, 372, 374, 387, 393, 432, 432, 536, 542, 554, 561, 612, 617]}}, "density_of_states": {"bin_width_cm-1": 40, "percent_of_modes": [6, 12, 7, 12, 6, 8, 4, 5, 6, 11, 6, 0, 0, 10, 1, 6]}, "mean_frequency_cm-1": 266, "mean_frequency_by_element_cm-1": {"Ni": 216, "P": 397, "S": 246}, "debye_temperature_of_the_mean_frequency_K": 511, "widest_gap_cm-1": 100, "branch_groups": [{"branches": 16, "range_cm-1": [0, 203], "kinetic_energy_percent": {"S": 70, "Ni": 21}}, {"branches": 6, "range_cm-1": [216, 289], "kinetic_energy_percent": {"S": 77, "P": 17}}, {"branches": 2, "range_cm-1": [325, 337], "kinetic_energy_percent": {"S": 96}}, {"branches": 4, "range_cm-1": [355, 397], "kinetic_energy_percent": {"Ni": 53, "S": 45}}, {"branches": 2, "range_cm-1": [428, 435], "kinetic_energy_percent": {"S": 98}}, {"branches": 2, "range_cm-1": [535, 544], "kinetic_energy_percent": {"P": 58, "S": 42}}, {"branches": 2, "range_cm-1": [551, 562], "kinetic_energy_percent": {"P": 53, "S": 44}}, {"branches": 2, "range_cm-1": [600, 629], "kinetic_energy_percent": {"P": 59, "S": 40}}], "zero_point_energy_meV_per_atom": 49.5, "vibrational_free_energy_meV_per_atom": {"50 K": 49, "100 K": 45, "200 K": 28, "298 K": 3, "600 K": -114, "1000 K": -326}, "vibrational_entropy_J_per_K_mol_atoms": {"50 K": 4.6, "100 K": 10.6, "200 K": 20.8, "298 K": 28.6, "600 K": 44.5, "1000 K": 56.8}, "isochoric_heat_capacity_J_per_K_mol_atoms": {"50 K": 6.2, "100 K": 11.4, "200 K": 18.0, "298 K": 21.0, "600 K": 23.8, "1000 K": 24.5}, "isochoric_specific_heat_at_298_K_J_per_g_K": 0.578, "mean_on_site_force_constant_N_per_m": {"Ni": 230, "P": 366, "S": 166}, "rms_displacement_along_one_axis_at_298_K_Å": null, "rms_displacement_along_one_axis_at_0_K_Å": null, "rms_displacement_by_axis_at_298_K_Å": null}, "structure": {"cell": {"a": 5.704, "b": 6.808, "c": 7.842, "alpha": 77.55, "beta": 84.3, "gamma": 77.12}, "sites": [["Ni", "1a", 0, 0, 0], ["Ni", "1h", 0.5, 0.5, 0.5], ["P", "2i", 0.2427, 0.7603, 0.7414], ["S", "2i", 0.0698, 0.2481, 0.1064], ["S", "2i", 0.2142, 0.782, 0.482], ["S", "2i", 0.3251, 1.0005, 0.8202], ["S", "2i", 0.4974, 0.4905, 0.7782]], "relaxed_in": "r²SCAN+rVV10", "starting_structure": "a calculated one from the Alexandria database"}, "ground_state": {"method": "r²SCAN+rVV10", "program": "dft", "energy_above_hull_meV_per_atom": 115, "magnetic_order": "antiferromagnetic"}, "notes_on_the_results": {"notes": ["No mode is imaginary at the wavevectors that were calculated. Between them the interpolation dips to 6i cm⁻¹ in a few modes, which is probably its own error. Calculated directly at q = (1/8, 1/8, 0), where it gave 5i, the lowest mode is 10 cm⁻¹.", "The zone's boundary is listed only where a wave doubles the cell. The softest mode there has 69% of its kinetic energy on S and 23% on Ni. S moves furthest.", "The displacements are unsettled and may be far off, and the sums at 50 to 200 K are less sure than the rest, since they rest on the longest waves, which the interpolation makes too soft.", "The forces are those of its calculated antiferromagnetic order at 0 K.", "The dispersion's lines are in the reciprocal axes of the conventional cell, and run from Γ up to the wave that doubles the primitive cell. A point with * is interpolated, which is least sure for the lowest branches, and can make a real mode imaginary. At ζ = 0 the longitudinal modes have their shift for that direction. Here the interpolation may well make the lowest modes too soft."]}, "run_times": {"this_property": ["r²SCAN+rVV10 single point, 183 runs (spin-polarised): from 35 s (24 atoms, 96 k-points) to 7.0 min (96 atoms, 30 k-points) on 16 vCPUs (AMD EPYC), summing to 3.8 h.", "r²SCAN+rVV10 single point, 14 runs (96 atoms, 30 k-points, spin-polarised): 3.2 to 4.1 min each on 32 vCPUs (AMD EPYC), summing to 52 min.", "PBEsol+U single point, 5 runs (24 atoms, spin-polarised): from 9 s (18 k-points) to 24 s (96 k-points) on 16 vCPUs (AMD EPYC), summing to 71 s.", "PBEsol+U single point, 4 runs (24 atoms, 12 k-points, spin-polarised, light settings): 16 to 46 s each on 4 vCPUs (AMD EPYC), summing to 95 s.", "PBEsol+U search for the lowest filling of the orbitals, 2 runs (24 atoms, 6 k-points, spin-polarised, light settings): 36 s to 4.2 min each on 4 vCPUs (AMD EPYC).", "PBEsol+U relaxation, 2 runs (24 atoms, spin-polarised): 37 s (75 k-points, 2 steps) and 83 s (40 k-points, 10 steps) on 16 vCPUs (AMD EPYC).", "PBEsol+U single point with band energies, 3 runs (24 atoms, 75 k-points, spin-polarised): from 24 s (bands at 15 k-points) to 47 s (bands at 146 k-points) on 16 vCPUs (AMD EPYC), summing to 99 s.", "PBEsol+U DFPT permittivity and Born charges with their ground state (24 atoms, 40 k-points, further k-points of its own for the field's response, spin-polarised): 10 min on 16 vCPUs (AMD EPYC).", "phonopy, phonon spectrum and thermal properties from given force constants (12 atoms): 4 s on 4 vCPUs (AMD EPYC).", "phonopy, phonon density of states from given force constants (12 atoms): 2 s on 4 vCPUs (AMD EPYC).", "phonopy, phonon dispersion from given force constants (12 atoms): 2 s on 4 vCPUs (AMD EPYC).", "Together these used 93 vCPU-hours."]}}